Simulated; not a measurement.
{"formula": "K2Ag2PuS4", "space_group": "C2/m", "property": "Bader charges", "method": {"name": "r²SCAN, with Bader's analysis of the density", "program": "our DFT code", "known_error": "In our tests on over 100 crystals, our DFT code's and VASP's mean charges of an element differed by 0.01 e in the median, and by about 0.3 e at most, in perchlorates, where our DFT code's match a calculation with all the electrons."}, "notes": ["Sites are numbered by element in the order of the structure's list, and are given only where an element's atoms differ by 0.05 e or more.", "A Bader charge is not an oxidation state: in a salt it's usually smaller, and in an alloy it also counts how the atoms share the space.", "Our own script averages the atoms' charges, and gives any maximum of the density on a bond between two like atoms of a non-metal or metalloid to those atoms.", "The values leave out spin–orbit coupling.", "The remaining notes are on the crystal's structure and ground state.", "A partly filled 5f shell has several states in r²SCAN, and a calculation can end in one that is up to 0.1 eV per atom above the lowest, with another gap and another ranking of the magnetic orders.", "r²SCAN puts the filled 5f levels of plutonium too high and the empty ones too low, so the real gap may be much wider than r²SCAN's.", "r²SCAN can choose the wrong magnetic order, or give one to a crystal that really has none."], "caution": "The crystal's structure or ground state is in some doubt; see the notes after the results.", "values": {"mean_charges_e": {"K": 0.83, "Ag": 0.31, "Pu": 1.93, "S": -1.05}, "charges_of_unlike_sites_e": {"S1": -0.99, "S2": -1.11}, "mean_basin_volumes_Å3": {"K": 21.5, "Ag": 19.1, "Pu": 18.9, "S": 29.7}}, "structure": {"cell": {"a": 14.947, "b": 4.109, "c": 7.634, "beta": 110.82}, "sites": [["K", "4i", 0.1358, 0, 0.5665], ["Ag", "4i", 0.3198, 0, 0.02], ["Pu", "2a", 0, 0, 0], ["S", "4i", 0.1927, 0, 0.1945], ["S", "4i", 0.4912, 0, 0.2351]], "relaxed_in": "r²SCAN", "starting_structure": "a calculated one from the Alexandria database"}, "ground_state": {"method": "r²SCAN", "program": "our DFT code", "energy_above_hull_meV_per_atom": 0, "magnetic_order": "antiferromagnetic", "kind_of_order_is_decided_in_this_method": false}, "notes_on_the_results": {"notes": ["The remaining notes are on the crystal's structure and ground state.", "The ground state's moments on plutonium are the spins alone, without the orbital moments that spin–orbit coupling brings. The real moments on plutonium, and their order, may be quite different, or they may vanish.", "The magnetic order is undecided, since the lowest states are too close to rank with confidence."]}, "run_times": {"this_property": ["Our DFT code, r²SCAN single point with Bader charges (18 atoms, 120 k-points, spin-polarised): 66 s on 16 vCPUs (Intel Xeon)."]}}